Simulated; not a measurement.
{"formula": "CuFeCr2O7", "space_group": "P1", "property": "relaxed structure and formation energy", "method": {"name": "r²SCAN+U (U = 3 eV on Cu, 2.5 eV on Fe and 1 eV on Cr)", "program": "dft", "known_error": "On oxides, oxysalts and halides of mono- and divalent Cu in our tests, each left out of the fit of its elements' energies, it missed measured formation enthalpies by 0.02 eV per atom on average. Its competing phases and elements may have used any of our builds. Put on one zero, their energies agreed within 0.13 meV per atom in nine of ten, but about one magnetic run in fifty ended in another state."}, "notes": ["The hull is built from a list of measured and predicted phases of these elements, in the same method. Most of those were relaxed by a learned potential and then loosely by DFT, which in a few left the potential's cell as it was.", "The energies of the metals with a U, and of O₂, F₂ and Cl₂, each have a shift that is fitted to measured formation enthalpies.", "A label such as Cr1 counts that element's sites, in the structure's order.", "The formation energy is relative to Cu's fitted energy, Fe's fitted energy, Cr's fitted energy and O₂'s fitted energy.", "Our list of phases has no other structure of this formula, so none was compared.", "In our tests on ten oxides and oxychlorides of divalent Cu, the gap in r²SCAN with a U missed measured ones by 0.4 eV on average, and was from 1.0 too narrow to 0.4 too wide.", "r²SCAN+U can choose the wrong magnetic order, or give one to a crystal that really has none.", "Where Cu is beyond divalent, the gap and the moments can be false: r²SCAN with a U gave both to LaCuO₃, whose films are paramagnetic metals (Wang et al., arXiv:2504.07369, 2025)."], "caution": "Some of these results are doubtful; see the notes after them.", "values": {"formation_energy_eV_per_atom": -1.591, "energy_above_hull_meV_per_atom": 91, "band_gap_eV": 0.39, "gap_is_direct": false, "least_direct_gap_eV": 0.72, "density_g_per_cm3": 4.31, "volume_Å3_per_atom": 11.74, "magnetic_order": "ferrimagnetic", "kind_of_order_is_decided_in_this_method": true, "net_moment_μB_per_formula_unit": 3.0, "dimensions_of_bonding": 3, "is_polar": true, "nearest_neighbours_Å": {"Cr–O": 1.65, "Fe–O": 1.92, "Cu–O": 1.94}, "neighbours": {"Cu": "6 O (4 at 1.94 to 2.02 and 2 at 2.43 to 2.54 Å)", "Fe": "6 O at 1.92 to 2.14 Å [FeO₆ octahedron, uneven bonds, angles 76 to 102°]", "Cr1": "4 O at 1.65 to 1.79 Å [CrO₄ tetrahedron, angles 104 to 114°]", "Cr2": "5 O (4 at 1.74 to 1.89 and 1 at 2.12 Å) [distorted CrO₅ trigonal bipyramid]", "O1, O6 and O7": "1 Cr at 1.71 to 1.77 Å, 1 Cu at 1.94 to 2.01 Å and 1 Fe at 2.00 to 2.13 Å", "O2": "1 Cr at 1.65 Å and 1 Fe at 1.94 Å (Cr–O–Fe 156°)", "O3": "1 Cr at 1.75 Å, 1 Fe at 1.92 Å (Cr–O–Fe 125°) and 1 Cu at 2.43 Å", "O4": "2 Cr at 1.67 and 1.89 Å (142° apart) and 1 Cu at 2.54 Å", "O5": "2 Cr at 1.79 and 2.12 Å, 1 Cu at 2.02 Å and 1 Fe at 2.14 Å"}, "shortest_distances_of_other_pairs_Å": {"Cu–Cr": 2.92, "Fe–Cr": 3.07, "Cu–Fe": 3.11, "Cr–Cr": 3.33}, "lowest_mixture_of_other_formulas": [{"formula": "CrO2", "space_group": "P4_2/mnm", "share_of_atoms": 0.409, "formation_energy_eV_per_atom": -2.077, "structure_is_from": "the Materials Project"}, {"formula": "CuCrO4", "space_group": "C2/c", "share_of_atoms": 0.273, "formation_energy_eV_per_atom": -1.362, "structure_is_from": "our own calculations"}, {"formula": "Fe2O3", "space_group": "R-3c", "share_of_atoms": 0.227, "formation_energy_eV_per_atom": -1.703, "structure_is_from": "the Materials Project"}, {"formula": "CuO", "space_group": "C2/c", "share_of_atoms": 0.091, "formation_energy_eV_per_atom": -0.813, "structure_is_from": "the Materials Project"}], "energy_above_that_mixture_meV_per_atom": 91}, "structure": {"cell": {"a": 4.988, "b": 5.245, "c": 5.285, "alpha": 105.17, "beta": 98.37, "gamma": 99.33}, "sites": [["Cu", "1a", 0, 0, 0], ["Fe", "1a", 0.0999, 0.5934, 0.3598], ["Cr", "1a", 0.4987, 0.4516, 0.8897], ["Cr", "1a", 0.7003, -0.0166, 0.4333], ["O", "1a", 0.2482, 0.3414, 0.0482], ["O", "1a", 0.3588, 0.585, 0.6672], ["O", "1a", 0.3493, 0.8724, 0.2856], ["O", "1a", 0.6387, 0.191, 0.7609], ["O", "1a", 0.787, 0.6969, 0.1069], ["O", "1a", 0.8799, 0.2259, 0.3157], ["O", "1a", 0.9189, 0.829, 0.6146]], "relaxed_in": "r²SCAN+U (U = 3 eV on Cu, 2.5 eV on Fe and 1 eV on Cr)", "before_relaxation": {"source": "a calculated one from the Open Quantum Materials Database", "space_group": "P1", "cell": {"a": 4.982, "b": 5.21, "c": 5.226, "alpha": 107.37, "beta": 97.1, "gamma": 97.45}, "sites": [["Cu", "1a", 0, 0, 0], ["Fe", "1a", 0.0046, 0.6303, 0.3645], ["Cr", "1a", 0.403, 0.5335, 0.9292], ["Cr", "1a", 0.6131, 0.0464, 0.4388], ["O", "1a", 0.162, 0.3708, 0.0779], ["O", "1a", 0.2538, 0.6427, 0.6808], ["O", "1a", 0.2655, 0.8841, 0.2439], ["O", "1a", 0.5077, 0.2357, 0.7593], ["O", "1a", 0.7297, 0.748, 0.113], ["O", "1a", 0.7588, 0.3069, 0.3291], ["O", "1a", 0.8499, 0.9063, 0.6271]]}}, "notes_on_the_results": {"notes": ["DFT reaches this structure both by itself and after a learned potential has taken the relaxation's first steps. No distortion of lower symmetry was looked for, except any that an order of spins or orbitals brings, so the crystal may be unstable against one.", "The crystal's relaxation moved far from the starting structure.", "Through its 6 O, Cu shares edges with 2 Fe and 2 Cr, and corners with 1 Fe and 4 Cr. Through its 6 O, Fe shares edges with 2 Cu and 1 Cr, and corners with 1 Cu and 5 Cr. Through its 4 O, Cr1 shares corners with 3 Cu, 3 Fe and 2 Cr (Cr–O–Cr 117 to 142°). Through its 5 O, Cr2 shares edges with 2 Cu and 1 Fe, and corners with 1 Cu, 2 Fe and 2 Cr (Cr–O–Cr 117 to 142°).", "Occupations of the d shells' natural orbitals, out of 1 for each spin, with U = 1 eV on Cr and 3 eV on Cu and 2.5 eV on Fe: Cu, majority 1.00, 0.99 × 4 and minority 0.99 × 3, 0.98, 0.37; Fe, majority 0.99 × 4, 0.98 and minority 0.26, 0.23, 0.14, 0.10, 0.08; Cr1, majority 0.92, 0.51, 0.41, 0.40, 0.37 and minority 0.38, 0.36, 0.35, 0.31, 0.25; Cr2, majority 0.95, 0.91, 0.43, 0.39, 0.33 and minority 0.33, 0.31, 0.29, 0.18, 0.15.", "The electrons with a U may settle in several states, and this is the lowest that a search found in this cell.", "The band gap is indirect, from the zone-boundary point k = (0.5, 0, −0.5) to Γ. Both edges of the gap belong to the minority spin. The least direct gap within one spin lies at the zone-boundary point k = (0.5, 0, −0.5). Here k is in the reciprocal axes of the conventional cell."]}, "run_times": {"relaxation_and_ground_state": ["The learned potential PET-OMat, first guess at the structure, which DFT may not use (11 atoms): 11 s on 4 vCPUs (Intel Xeon).", "r²SCAN+U single point, 24 runs (11 atoms): from 11 s (150 k-points, light settings) to 42 s (96 k-points, spin-polarised) on 4 vCPUs (AMD EPYC), summing to 9.5 min.", "r²SCAN+U single point, 165 runs (spin-polarised): from 13 s (11 atoms, 150 k-points, light settings) to 44 s (11 atoms, 384 k-points) on 16 vCPUs (AMD EPYC), summing to 56 min.", "r²SCAN+U search for the lowest filling of the orbitals, 4 runs (11 atoms, 18 k-points, spin-polarised, light settings): 15 to 50 s each on 4 vCPUs (AMD EPYC), summing to 2.1 min.", "r²SCAN+U relaxation, 17 runs: from 24 s (11 atoms, 96 k-points, spin-polarised, 8 steps) to 86 s (11 atoms, 150 k-points, spin-polarised, 16 steps) on 16 vCPUs (AMD EPYC), summing to 12 min.", "r²SCAN+U single point with band energies, 2 runs (11 atoms, 336 k-points, spin-polarised): 23 s (bands at 14 k-points) and 62 s (bands at 484 k-points) on 16 vCPUs (AMD EPYC).", "Together these used 19 vCPU-hours."]}}